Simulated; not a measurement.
{"material": "amorphous Hf₅₁Ti₂₈Si₁₄La₇ oxide", "family": "amorphous high-κ oxides", "design": {"base": "Hf", "second": "Si", "second_percent": 14, "third": "La", "third_percent": 7, "fourth": "Ti", "fourth_percent": 28, "nitrogen": 0}, "nominal_atomic_percent": {"Hf": 17.2, "La": 2.36, "O": 66.27, "Si": 4.72, "Ti": 9.44}, "method": "One cell of this glass, which learned potentials quenched from the melt and DFT then relaxed. One cell's values scatter about the glass's. Springs kept the hot anions from pairing. So fast a quench leaves more disorder than a real glass has, and the composition may really crystallise or unmix. VASP then calculated the cells in r²SCAN+rVV10 at one k-point, without spin. A cell counts as relaxed if no force is over 0.15 eV/Å. A learned potential proposes how the ions follow a strain or a field, and directions in which it slides are pinned. That can leave one cell's modulus a fifth too high. The moduli are Voigt's averages, an upper bound. Neighbours are counted within 1.32 times the cation's usual distance to its three nearest anions, and their means are over the cations. The mean bond length averages each kind of bond's median. The formation energy is from the elements' crystals and molecules, whose runs had their own cutoff and k-meshes, with no correction. The electrons' responses are plain r²SCAN's. The spectrum is of independent electrons on a finer mesh, with the empty bands raised by HSE06's shift. Tauc's line is fitted where α is 30,000 to 200,000 per cm, and no gap is given where it ends well below the cells' lowest transitions. The index is at 633 nm, from ε∞ in a finite field, with that spectrum's dispersion.", "check_against_measurements": {"summary": "Against measurements on dense films and bulk glasses of oxides and oxynitrides, this method's mean error, and its root-mean-square error in a change, were: density 1% low and 5% (45 cases); Young's modulus 18% low and 21% (29 cases); index 1% high and 3% (34 cases); dielectric constant κ 3% low and 37% (76 cases); Tauc gap 13% low and 23% (31 cases, and 1 with no value). Over amorphous materials of all sorts, they were 1% high and 2% for 50 bond lengths, and 1% high and 13% for 53 coordination numbers. No formation energy or thermal conductivity was compared.", "properties": {"density": {"bar": "met", "least_change_taken_as_resolved": "12%"}, "Young's modulus": {"bar": "missed, with an error in a change of 21% (23% among films), against a bar of 11% and 64% for predicting no change", "least_change_taken_as_resolved": "26%"}, "refractive index": {"bar": "missed, with an error in a change of 4.1% among films, against a bar of 3.5% and 19% for predicting no change", "least_change_taken_as_resolved": "7%"}, "dielectric constant κ": {"bar": "missed, with an error in a change of 37% (45% among films), against a bar of 15% and 90% for predicting no change", "least_change_taken_as_resolved": "57%"}, "Tauc gap": {"bar": "missed, with an error in a change of 23%, against a bar of 9% and 39% for predicting no change", "least_change_taken_as_resolved": "26%"}, "mean bond length": {"bar": "missed, with an error in a change of 2.7% among films, against a bar of 2% and 22% for predicting no change", "least_change_taken_as_resolved": "4%"}, "mean coordination number": {"bar": "missed, with an error in a change of 13% (15% among films), against a bar of 10% and 69% for predicting no change", "least_change_taken_as_resolved": "17%"}}}, "atoms_in_the_cell": {"Hf": 17, "La": 4, "O": 66, "Si": 4, "Ti": 9}, "density_g_per_cm3": 6.931, "youngs_modulus_gpa": 115.57, "mean_coordination": 6.029, "mean_bond_length_angstrom": 2.087, "formation_energy_ev_per_atom": -3.56, "static_dielectric_constant": 19.627, "refractive_index": 2.09, "tauc_gap_ev": 4.643, "bulk_modulus_gpa": 113.757, "shear_modulus_gpa": 43.425, "electronic_dielectric_constant": 4.219, "hse06_gap_between_levels_at_gamma_ev": 4.585, "failures": [], "structure_from_the_learned_potential": {"cubic_cell_side_angstrom": 10.788, "positions_angstrom": {"Hf": [[3.349, 6.067, 6.026], [6.299, 0.371, 8.022], [10.725, 0.948, 1.988], [5.569, 8.222, 0.864], [5.769, 7.8, 4.354], [8.988, 8.231, 5.152], [0.567, 5.893, 0.253], [2.859, 3.328, 0.412], [0.527, 4.525, 3.621], [8.217, 1.101, 5.437], [3.118, 6.103, 2.525], [6.278, 7.916, 7.948], [3.785, 6.222, 9.39], [8.884, 6.687, 2.257], [1.192, 0.863, 9.817], [5.929, 4.517, 0.648], [7.802, 3.378, 3.076]], "La": [[0.792, 3.906, 7.949], [2.144, 9.346, 5.133], [4.424, 1.63, 4.927], [8.943, 9.542, 10.596]], "O": [[7.316, 1.314, 3.46], [2.136, 1.464, 5.541], [5.985, 9.486, 3.364], [5.304, 6.313, 0.036], [0.334, 1.448, 8.104], [7.111, 5.102, 5.628], [4.907, 5.848, 4.506], [0.476, 2.452, 3.563], [7.231, 5.096, 2.045], [6.651, 2.616, 1.219], [8.374, 10.102, 4.561], [6.226, 1.32, 9.749], [7.569, 8.002, 1.159], [6.328, 3.813, 7.854], [10.293, 1.112, 5.783], [4.021, 7.977, 5.415], [4.702, 6.584, 7.589], [10.726, 3.795, 10.138], [7.694, 7.277, 3.814], [0.618, 0.034, 3.805], [4.937, 9.757, 7.614], [9.232, 4.929, 3.644], [4.319, 1.535, 0.894], [10.285, 7.752, 0.746], [4.496, 1.733, 7.631], [9.384, 5.312, 0.724], [10.193, 0.914, 10.778], [0.162, 6.612, 8.996], [2.117, 7.066, 1.024], [2.144, 7.857, 3.371], [8.455, 0.436, 7.468], [2.439, 7.728, 9.045], [0.214, 6.171, 2.432], [8.938, 4.278, 7.635], [1.634, 4.355, 1.749], [1.211, 9.956, 1.485], [7.327, 6.298, 8.495], [6.59, 10.677, 1.061], [9.449, 6.518, 6.039], [4.566, 4.009, 9.846], [2.337, 5.285, 4.275], [4.092, 9.49, 1.198], [4.832, 7.224, 2.456], [1.645, 7.073, 6.52], [2.255, 5.09, 10.163], [5.884, 3.407, 3.934], [4.191, 4.455, 1.678], [0.103, 4.257, 5.639], [3.006, 4.814, 7.718], [6.948, 8.229, 6.08], [7.216, 9.432, 8.899], [4.828, 8.253, 9.629], [2.857, 10.534, 9.954], [2.116, 9.621, 7.456], [6.349, 0.984, 6.076], [2.275, 2.528, 9.418], [8.489, 2.99, 4.96], [4.521, 3.955, 5.998], [10.093, 8.182, 3.432], [10.457, 9.102, 6.446], [1.738, 1.617, 1.036], [3.382, 0.225, 3.347], [9.346, 2.702, 1.817], [7.63, 4.112, 9.982], [10.755, 9.74, 8.952], [9.149, 10.444, 2.014]], "Si": [[5.734, 4.558, 5.053], [0.752, 1.351, 4.757], [5.919, 1.295, 0.543], [7.566, 4.699, 8.419]], "Ti": [[10.242, 10.756, 7.452], [0.849, 7.928, 7.959], [7.473, 10.43, 2.839], [0.802, 8.214, 2.165], [3.08, 0.048, 1.591], [9.047, 4.809, 5.756], [3.414, 9.375, 8.723], [9.2, 3.615, 0.178], [4.543, 3.44, 7.97]]}}, "structure_relaxed_by_dft": {"cubic_cell_side_angstrom": 10.753, "positions_angstrom": {"Hf": [[3.332, 6.05, 6.011], [6.274, 0.375, 7.992], [10.692, 0.954, 1.973], [5.559, 8.217, 0.86], [5.75, 7.767, 4.335], [8.946, 8.197, 5.147], [0.571, 5.868, 0.258], [2.846, 3.315, 0.402], [0.53, 4.516, 3.596], [8.173, 1.096, 5.41], [3.126, 6.089, 2.523], [6.25, 7.89, 7.921], [3.763, 6.204, 9.376], [8.855, 6.671, 2.253], [1.196, 0.843, 9.769], [5.909, 4.51, 0.65], [7.775, 3.368, 3.066]], "La": [[0.793, 3.898, 7.926], [2.123, 9.306, 5.13], [4.395, 1.621, 4.914], [8.92, 9.505, 10.551]], "O": [[7.313, 1.303, 3.437], [2.119, 1.453, 5.535], [5.961, 9.449, 3.338], [5.293, 6.3, 0.041], [0.307, 1.454, 8.08], [7.086, 5.085, 5.601], [4.874, 5.825, 4.474], [0.476, 2.44, 3.545], [7.204, 5.089, 2.051], [6.638, 2.608, 1.226], [8.353, 10.064, 4.54], [6.21, 1.341, 9.71], [7.56, 7.985, 1.173], [6.297, 3.798, 7.831], [10.244, 1.101, 5.756], [4.016, 7.959, 5.414], [4.686, 6.564, 7.575], [10.694, 3.763, 10.115], [7.663, 7.241, 3.81], [0.611, 0.02, 3.782], [4.918, 9.713, 7.58], [9.213, 4.92, 3.631], [4.307, 1.533, 0.89], [10.26, 7.727, 0.741], [4.482, 1.715, 7.597], [9.37, 5.274, 0.756], [10.161, 0.909, 10.729], [0.162, 6.573, 8.97], [2.136, 7.028, 1.003], [2.151, 7.844, 3.344], [8.407, 0.459, 7.452], [2.427, 7.71, 8.999], [0.241, 6.177, 2.428], [8.911, 4.247, 7.607], [1.605, 4.33, 1.738], [1.213, 9.934, 1.45], [7.316, 6.283, 8.463], [6.563, 10.625, 1.042], [9.435, 6.499, 6.042], [4.551, 3.996, 9.823], [2.324, 5.274, 4.265], [4.065, 9.445, 1.212], [4.835, 7.2, 2.443], [1.63, 7.062, 6.486], [2.24, 5.058, 10.123], [5.856, 3.383, 3.918], [4.165, 4.434, 1.673], [0.1, 4.226, 5.616], [2.987, 4.808, 7.703], [6.937, 8.214, 6.061], [7.183, 9.403, 8.884], [4.807, 8.233, 9.604], [2.882, 10.509, 9.93], [2.088, 9.618, 7.442], [6.308, 0.935, 6.033], [2.289, 2.504, 9.361], [8.459, 2.982, 4.945], [4.493, 3.951, 5.984], [10.052, 8.151, 3.428], [10.41, 9.075, 6.427], [1.727, 1.616, 1.015], [3.357, 0.239, 3.337], [9.322, 2.681, 1.817], [7.601, 4.12, 9.96], [10.735, 9.703, 8.92], [9.131, 10.405, 1.999]], "Si": [[5.705, 4.54, 5.031], [0.742, 1.341, 4.735], [5.906, 1.292, 0.541], [7.542, 4.682, 8.39]], "Ti": [[10.192, 10.733, 7.424], [0.83, 7.902, 7.939], [7.465, 10.375, 2.826], [0.795, 8.199, 2.159], [3.064, 0.051, 1.581], [9.026, 4.796, 5.732], [3.408, 9.35, 8.689], [9.166, 3.588, 0.182], [4.51, 3.424, 7.956]]}}, "run_times": ["melt and quench on the learned potential PET-MAD-S 1.6 (with VASP's single points, to correct its pressure), 6 runs (98 to 101 atoms): 7,170 to 8,062 s each on 4 vCPUs (AMD EPYC).", "r²SCAN+rVV10 relaxation in VASP, 6 runs (98 to 101 atoms): 561 to 4,662 s each on 16 vCPUs (AMD EPYC, Intel Xeon).", "r²SCAN response to a field in VASP, 4 runs (98 to 101 atoms): 1,902 to 3,311 s each on 16 vCPUs (AMD EPYC).", "r²SCAN+rVV10 force constants in VASP, 4 runs (98 to 101 atoms): 946 to 2,301 s each on 16 vCPUs (AMD EPYC).", "r²SCAN+rVV10 elastic constants in VASP, 6 runs (98 to 101 atoms): 1,096 to 1,703 s each on 16 vCPUs (AMD EPYC, Intel Xeon).", "HSE06 levels in VASP, 4 runs (98 to 101 atoms): 229 to 622 s each on 16 vCPUs (AMD EPYC, Intel Xeon).", "r²SCAN optical spectrum in VASP, 4 runs (98 to 101 atoms): 823 to 1,184 s each on 16 vCPUs (AMD EPYC, Intel Xeon)."]}